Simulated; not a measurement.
{"formula": "Sr6YAl(BO3)6", "space_group": "R-3", "property": "elastic stiffness", "method": {"name": "r²SCAN, from the stresses under strains of about 1% with the atoms relaxed, at 0 K", "program": "dft", "known_error": "In our tests of r²SCAN on semiconductors and insulators without moments, the bulk modulus was typically 6% from the measured one (167 crystals), and the shear modulus 4%, mostly too high (57)."}, "notes": ["The constants are the independent ones, in Voigt's notation, with x along a and y in the plane of a and b.", "The first three moduli are a polycrystal's, as Hill's means of Reuss's and Voigt's bounds, and they give the sound speeds and the Debye temperature. The hydrostatic bulk modulus is a single crystal's, in the limit of zero pressure. The minimum conductivity is Cahill's estimate of what vibrations alone would carry in the same solid fully disordered, at high temperature, and isn't the crystal's.", "An elastically stable crystal can still have unstable vibrations.", "The remaining notes are on the crystal's structure and ground state.", "The gap in r²SCAN is typically 20 to 30% too narrow, by our tests."], "values": {"bulk_modulus_GPa": 92.9, "shear_modulus_GPa": 50.2, "young_modulus_GPa": 128, "poisson_ratio": 0.27, "elastically_stable": true, "elastic_constants_GPa": {"C11": 148, "C12": 49.8, "C13": 61.3, "C33": 211, "C44": 47.5, "C14": 0.0, "C15": 7.0}, "density_g_per_cm3": 4.25, "hydrostatic_bulk_modulus_GPa": 91.3, "bulk_modulus_bounds_GPa": [91.3, 94.6], "shear_modulus_bounds_GPa": [49.4, 51.1], "universal_anisotropy_index": 0.21, "bulk_over_shear_modulus": 1.85, "young_moduli_along_x_y_z_GPa": [121, 121, 173], "linear_compressibilities_along_x_y_z_per_TPa": [4.38, 4.38, 2.19], "longitudinal_sound_speed_km_per_s": 6.13, "transverse_sound_speed_km_per_s": 3.44, "mean_sound_speed_km_per_s": 3.82, "debye_temperature_K": 496, "minimum_lattice_thermal_conductivity_W_per_m_K": 1.4}, "structure": {"cell": {"a": 12.164, "c": 9.089}, "sites": [["Sr", "18f", 0.042, 0.4725, 0.3045], ["Y", "3a", 0, 0, 0], ["Al", "3b", 0, 0, 0.5], ["B", "18f", 0.0573, 0.1901, 0.244], ["O", "18f", 0.0088, 0.2633, 0.195], ["O", "18f", 0.0312, 0.8701, 0.151], ["O", "18f", 0.0413, 0.1494, 0.3884]], "relaxed_in": "r²SCAN", "starting_structure": "a calculated one from the Materials Cloud three-dimensional crystals database, as copied in the data set Massive Atomic Diversity"}, "ground_state": {"method": "r²SCAN", "program": "dft", "energy_above_hull_meV_per_atom": 0, "magnetic_order": "none"}, "run_times": {"this_property": ["r²SCAN relaxation in a fixed cell for the elastic constants, 5 runs (32 atoms, 4×4×4 k-mesh): from 11 s (2 steps) to 39 s (5 steps) on 16 vCPUs (AMD EPYC), summing to 2.5 min."]}}